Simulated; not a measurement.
{"formula": "Rb3Mo2Br9", "space_group": "P6_3/mmc", "property": "effective masses", "method": {"name": "r²SCAN+U+rVV10 without spin–orbit coupling or phonons, as the bare bands' conductivity masses, averaged over each edge's carriers at 300 K", "program": "The DFT code and BoltzTraP2 26.3.1"}, "notes": ["A carrier's mass is the harmonic mean over directions.", "The distance to the next band is the least at one k-point, among the states within 0.1 eV of the edge.", "The masses are averaged over magnetic domains.", "Spin–orbit coupling splits a degenerate valence top, and can make the holes' density-of-states mass lighter.", "The moments are held in their order, which a real crystal may have lost at 300 K. Another order, even of nearly the same energy, can halve or double a heavy mass.", "Values are capped at 50 mₑ. A heavier mass is only rough, and the interpolation's noise can make it far too light.", "These masses can depend strongly on the U, and with the same U two codes differed by a quarter in one of our tests. Real carriers in such a crystal may hop as small polarons, which are left out.", "The remaining notes are on the crystal's structure and ground state.", "r²SCAN+U+rVV10 can choose the wrong magnetic order, or give one to a crystal that really has none."], "caution": "Some of these results are doubtful; see the notes after them.", "structure": {"cell": {"a": 7.42, "c": 18.756}, "sites": [["Rb", "2b", 0, 0, 0.25], ["Rb", "4f", "1/3", "2/3", 0.0668], ["Mo", "4f", "1/3", "2/3", 0.6622], ["Br", "6h", 0.5013, 1.0026, 0.25], ["Br", "12k", 0.1677, 0.3354, 0.5868]], "relaxed_in": "r²SCAN+U+rVV10 (U = 2.7 eV on Mo)", "starting_structure": "a measured one from the Crystallography Open Database"}, "values": {"electron_mass_mₑ": 2.2, "electron_masses_by_direction_mₑ": {"in the ab plane": 1.5, "along c": 26}, "electron_density_of_states_mass_mₑ": 3.2, "effective_density_of_conduction_states_at_300_K_per_cm3": 1.5e+20, "distance_to_the_next_conduction_band_of_its_spin_eV": 0.0, "hole_mass_mₑ": 5.0, "hole_masses_by_direction_mₑ": {"in the ab plane": 3.4, "along c": "over 50"}, "hole_density_of_states_mass_mₑ": 7.0, "effective_density_of_valence_states_at_300_K_per_cm3": 4.6e+20, "distance_to_the_next_valence_band_of_its_spin_eV": 0.0}, "ground_state": {"method": "r²SCAN+U+rVV10", "program": "dft", "energy_above_hull_meV_per_atom": 0, "magnetic_order": "antiferromagnetic"}, "notes_on_the_results": {"notes": ["Two bands of one spin meet at the conduction bottom.", "Holes: 3.35 mₑ in the ab plane and 380 along c, with a harmonic mean of 5.00. Their density-of-states mass, with all bands and valleys, is 6.96 mₑ. Two bands of one spin meet at the edge.", "The magnetic cell is twice as large as the crystal's primitive cell. That folds the bands, so the next band can be the same one, brought from another wavevector.", "The remaining notes are on the crystal's structure and ground state.", "The gap in r²SCAN+U+rVV10 may be too narrow, but a U on Mo or W can also open a gap in a crystal that is really a metal.", "A U works against bonds between atoms of Mo or W, and favours moments in their place: in our tests with r²SCAN, it removed the pairs of MoO₂'s measured structure, and took the real La₂Mo₂O₇ from 9 to 67 meV per atom above the hull. Here such atoms have moments and lie near enough to bond, so those moments, the structure and any gap may be false, and the crystal may seem more stable than it is."], "on_the_method": {"known_error": "We have no test on magnets or on bands as narrow as its holes', whose masses depend strongly on the functional and the U, and whose real carriers often hop as small polarons."}}, "run_times": {"this_property": ["r²SCAN+U+rVV10 single point with band energies, 8 runs (56 atoms, 30 k-points, spin-polarised): from 51 s (bands at 1 k-point) to 9.1 min (bands at 160 k-points) on 16 vCPUs (AMD EPYC), summing to 42 min.", "BoltzTraP2, band interpolation and Boltzmann transport (56 atoms, 52 bands, 151 irreducible k-points): 6 s on 4 vCPUs (Intel Xeon).", "Together these used 11 vCPU-hours."]}}